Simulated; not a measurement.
{"formula": "Sn(SO3)2", "space_group": "P2_1/c", "property": "point defect", "of": {"defect": "interstitial O"}, "method": {"name": "DD-RSH-CAM supercell at one k-point, with the atoms held where r²SCAN left them after a search in PBEsol, and corrected for its size", "program": "VASP 6.6.1, with our DFT code for the band gap and the permittivities, and pydefect 0.10.1 for the correction"}, "notes": ["Charges from 0 to −2 were calculated, in a supercell of 72 atoms whose images lie 10.0 Å apart. There, at one mean-value k-point, away from Γ, VASP relaxed nine defect structures with PBEsol, and then, with r²SCAN, the best at each charge that the defect held. A relaxation stops, often at its first step in the second functional, once it is predicted to gain under 4 meV more in the first or 8 meV in the second, and that gain is counted. One that runs out of steps may have up to 50 meV left. The size correction (after Kumagai and Oba) uses a static permittivity of 5.1 to 9.1 by axis.", "VASP then ran DD-RSH-CAM on four of the defect's structures and on the perfect cell, with the atoms held. Those are the states that were stable in r²SCAN or might become so, and the hybrid hasn't tested any other charge. The valence-band top is the perfect cell's highest level, moved by r²SCAN's step from its k-point to the true top, and the gap of 6.5 eV is DD-RSH-CAM's by our DFT code. These values leave out spin–orbit coupling, which hardly changes the ground state's gap. DD-RSH-CAM's share of exact exchange falls from 100% at short range to 33% at long range, which is the inverse of the crystal's electronic permittivity, and is half way between at 0.4 Å.", "Only its likeliest places were calculated, so a lower one may have been missed. Only the nearest neighbours are listed, so longer bonds may be left out.", "In our tests on nine oxides of Zn, Cd or main-group metals, DD-RSH-CAM's gap was always wider than the measured one, by 0.7 eV on average. So this gap may be too wide, and levels may lie nearer one edge or both than is given.", "The remaining notes are on the crystal's structure and ground state.", "The gap in r²SCAN is typically 20 to 30% too narrow, by our tests."], "caution": "Some of these results are doubtful; see the notes after them.", "structure": {"cell": {"a": 4.734, "b": 8.421, "c": 7.083, "beta": 114}, "sites": [["Sn", "2a", 0, 0, 0], ["S", "4e", 0.3432, 0.1589, 0.7092], ["O", "4e", 0.0859, 0.0769, 0.7522], ["O", "4e", 0.2746, 0.1619, 0.2107], ["O", "4e", 0.3693, 0.6511, 0.581]], "relaxed_in": "r²SCAN", "starting_structure": "a guess, made by putting other elements into another crystal's structure, and relaxing or resizing it with learned potentials"}, "values": {"host_band_gap_eV": 6.46, "stable_charges": null, "transition_levels": [{"charges": "0/-2", "above_valence_band_eV": null, "below_conduction_band_eV": null}]}, "ground_state": {"method": "r²SCAN", "program": "our DFT code", "energy_above_hull_meV_per_atom": 53, "magnetic_order": "none"}, "notes_on_the_results": {"notes": ["The study in r²SCAN has these doubts. At a charge of −2, but for the move of the conduction-band bottom to HSE06's, electrons are bound hardly more deeply than in the perfect crystal, if at all, and may lie on the host. So that charge isn't counted. Whether a charge more negative than 0 is stable isn't known, since that turns on an energy that this method can't give. The hybrid ran only on its structures, so a level beside a charge of −2 isn't settled here either.", "As the Fermi level rises through the gap, the defect's charge seems to go from 0 to −2. (0/−2) isn't settled, and came out 5.12 eV above the valence-band top and 1.34 eV below the conduction-band bottom. It takes more than one electron at once (negative U), and there the charge −1 lies 0.47 eV higher. No positive state was found to be stable in the gap.", "Counting from the valence-band top, the study from r²SCAN's energies, in HSE06's gap of 4.4 eV, has (0/−2) at 3.69 eV. That puts (0/−2) 0.68 eV below HSE06's conduction-band bottom. Not all of that study's levels are settled.", "At a charge of −2, it has 1 S at 1.41 Å, and one O atom has moved 1.3 Å towards it. At a charge of 0, it has 1 S at 1.41 Å.", "At a charge of 0, DD-RSH-CAM leaves a force of 2.7 eV/Å, net of any in the perfect cell, on an atom, so that state might gain up to some tenths of an eV by relaxing.", "No run was made at a positive charge, since the search stops where PBEsol shows no level of the defect's own for more holes, so such a state isn't ruled out."], "on_the_method": {"known_error": "This sort of defect wasn't checked systematically, but donors' levels deeper than 0.1 eV were 0.4 eV from measured ones on average, and anion vacancies' 0.2 eV."}}, "run_times": {"this_property": ["Our DFT code, r²SCAN DFPT permittivity and Born charges with their ground state (18 atoms, 40 k-points, further k-points of its own for the field's response): 18 s on 16 vCPUs (AMD EPYC).", "Our DFT code, RPA@r²SCAN dielectric matrix at one q-point with its ground state (18 atoms, 3 k-points, 1,076 empty bands, 150 eV screening cutoff): 17 s on 16 vCPUs (Intel Xeon).", "Our DFT code, DD-RSH-CAM single point (18 atoms, 24 k-points): 39 s on 16 vCPUs (Intel Xeon).", "Our DFT code, DD-RSH-CAM's screened stand-in single point with band energies (18 atoms, 24 k-points, bands at 2 k-points): 72 s on 16 vCPUs (Intel Xeon).", "Our DFT code, r²SCAN single point (18 atoms, 40 k-points): 17 s on 4 vCPUs (Intel Xeon).", "Our DFT code, HSE06 single point with band energies (18 atoms, 24 k-points, bands at 2 k-points): 40 s on 16 vCPUs (AMD EPYC).", "Our DFT code, r²SCAN single point with band energies (18 atoms, 72 k-points, bands at 4 k-points): 32 s on 4 vCPUs (Intel Xeon).", "Our DFT code, r²SCAN DFPT Γ-point phonons, permittivity and Born charges with their ground state (18 atoms, 40 k-points, further k-points of its own for the field's response): 29 s on 16 vCPUs (AMD EPYC).", "pydefect, finite-size charge corrections, 14 runs: 2 to 4 s each on 4 vCPUs, summing to 40 s.", "Its runs, timed or not, include those on the perfect crystal, and the semilocal search for the defect's structures."]}}